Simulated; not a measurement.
{"formula": "Zn4TeSe3", "space_group": "R3m", "property": "second-order optical susceptibility", "method": {"name": "r²SCAN perturbation theory to third order, for the electrons at low frequency with the ions held, on the structure from r²SCAN+rVV10", "program": "The DFT code, with our own scripts for the figures over directions", "known_error": "In our tests on CdTe, ZnGeP₂, GaAs and ZnO, whose gaps in r²SCAN are under 1.5 eV, the largest entries were 1.2, 1.2, 1.35 and 3.2 times those measured with infrared light (ZnO's by Zu et al., arXiv:2304.14532), and a smaller entry was far rougher."}, "notes": ["The response has local fields but no excitons, and keeps r²SCAN's own gap, which is about 1.0 eV on its k-mesh, though a mesh can miss the band edges.", "d is half of χ⁽²⁾, in Voigt's notation with x along a and z along c. Symmetry, and Kleinman's at low frequency, gives the entries that aren't listed, and all change sign in the inverted crystal.", "A powder's d is Kurtz and Perry's root mean square over orientations, which ignores phase matching. The largest d is a size, without its sign.", "Miller's ratio is the powder's d over the cube of the mean linear susceptibility.", "The values leave out spin–orbit coupling.", "The remaining notes are on the crystal's structure and ground state.", "Without spin–orbit coupling, a narrow gap in r²SCAN+rVV10 of a compound of Sb, Te, Hg or Tl can be too wide as well as too narrow.", "With spin–orbit coupling a gap in r²SCAN+rVV10 is usually too narrow, so it needn't be nearer the real one than the gap without."], "caution": "Some of these results are doubtful; see the notes after them.", "structure": {"cell": {"a": 4.069, "c": 39.845}, "sites": [["Zn", "3a", 0, 0, 0], ["Zn", "3a", 0, 0, 0.2418], ["Zn", "3a", 0, 0, 0.4942], ["Zn", "3a", 0, 0, 0.7469], ["Te", "3a", 0, 0, 0.3076], ["Se", "3a", 0, 0, 0.061], ["Se", "3a", 0, 0, 0.5556], ["Se", "3a", 0, 0, 0.8083]], "relaxed_in": "r²SCAN+rVV10", "starting_structure": "a calculated one from the Alexandria database"}, "values": {"powder_d_pm_per_V": 23.7, "largest_d_with_pump_and_harmonic_polarised_alike_pm_per_V": 35.6, "light_polarised_for_that_d": "along c", "d_pm_per_V": {"d33": 35.6, "d22": 22.9, "d31": -14.8}, "refractive_indices_for_light_polarised": {"across c": 2.616, "along c": 2.61}, "miller_ratio_pm_per_V": 0.119}, "ground_state": {"method": "r²SCAN+rVV10", "program": "dft", "energy_above_hull_meV_per_atom": 23, "magnetic_order": "none"}, "notes_on_the_results": {"notes": ["The k-points, the basis and the real-space grids leave an error of up to about 11% of the largest entry of χ⁽²⁾. That is the program's own bound, whose part from the k-points was 2 to 25 times the true error in our tests."]}, "run_times": {"this_property": ["r²SCAN DFPT Raman tensors and χ⁽²⁾ with their ground state, 2 runs (8 atoms): 28 min (128 k-points, 400-point k-mesh for the field's response in a reduced basis) and 2.9 h (64 k-points, 864-point k-mesh for the field's response in a reduced basis) on 16 vCPUs."]}}